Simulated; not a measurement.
{"formula": "BaDy2PdO5", "space_group": "P4/mbm", "property": "point defect", "of": {"defect": "Pd vacancy"}, "method": {"name": "DD-RSH-CAM supercell at one k-point, with the atoms held where r²SCAN left them after a search in PBEsol, and corrected for its size", "program": "VASP 6.6.1, with our DFT code for the band gap and the permittivities, and pydefect 0.10.1 for the correction"}, "notes": ["At a charge of 0 or above, the vacancy's holes can bond the anions around it in many ways. So further starting structures brought those anions together, or moved one towards the empty site. The most promising new structures, if any, were also relaxed in r²SCAN, and count where it finds them clearly lower. A still lower one isn't ruled out.", "The remaining notes are on the crystal's structure and ground state.", "Dy is calculated as trivalent, with its 4f electrons held in the core, so their moment and levels are left out. Its PAW file is pslibrary's, regenerated with an added f projector that was set by agreement with VASP.", "The gap in r²SCAN is usually too narrow, but the 4f levels that are left out, above all Pr's and Tb's, can really lie inside a wide gap, and make the real one narrower still."], "caution": "Some of these results are doubtful; see the notes after them.", "values": {"host_band_gap_eV": 5.13, "stable_charges": null, "transition_levels": [{"charges": "+2/0", "above_valence_band_eV": null, "below_conduction_band_eV": null}, {"charges": "0/-2", "above_valence_band_eV": 1.55, "below_conduction_band_eV": 3.58}]}, "structure": {"cell": {"a": 6.512, "c": 5.855}, "sites": [["Ba", "2a", 0, 0, 0], ["Dy", "4h", 0.1731, 0.6731, 0.5], ["Pd", "2d", 0, 0.5, 0], ["O", "2b", 0, 0, 0.5], ["O", "8k", 0.3591, 0.8591, 0.259]], "relaxed_in": "r²SCAN", "starting_structure": "a measured one from the Crystallography Open Database"}, "ground_state": {"method": "r²SCAN", "program": "our DFT code", "energy_above_hull_meV_per_atom": 0, "magnetic_order_without_4f_moments": "none"}, "notes_on_the_results": {"notes": ["Charges from +2 to −2 were calculated, in a supercell of 72 atoms whose images lie 10.9 Å apart. There, at one mean-value k-point, away from Γ, VASP relaxed 21 defect structures with PBEsol, and then, with r²SCAN, the best at each charge that the defect held. A relaxation stops, often at its first step in the second functional, once it is predicted to gain under 4 meV more in the first or 8 meV in the second, and that gain is counted. One that runs out of steps may have up to 50 meV left. The size correction (after Kumagai and Oba) uses a static permittivity of 23.", "VASP then ran DD-RSH-CAM on four of the defect's structures and on the perfect cell, with the atoms held. Those are the states that were stable in r²SCAN or might become so, and the hybrid hasn't tested any other charge. The valence-band top is the perfect cell's highest level, moved by r²SCAN's step from its k-point to the true top, and the gap of 5.1 eV is DD-RSH-CAM's by our DFT code. The 4f electrons of Dy are held in the core, so any band edge, level or trapping that they would bring is left out. DD-RSH-CAM's share of exact exchange falls from 100% at short range to 20% at long range, which is the inverse of the crystal's electronic permittivity, and is half way between at 0.3 Å. Where a band edge is made of d levels whose shell isn't full, DD-RSH-CAM's gap can be far too wide: by 1 to 3 eV in the monoxides from MnO to NiO (Liu et al., 2020, J. Phys.: Condens. Matter 32, 015502). In our tests it is 0.7 eV too wide in TiO₂, whose shell is empty, and in LiCoO₂, whose cobalt has no moment, it is 6.5 eV where HSE06 gives 4.2.", "As the Fermi level rises through the gap, the defect's charge seems to go from +2 to 0, then −2. (+2/0) isn't settled: at a charge of +1, its electron might trap itself in so polar a crystal, and no distortion that would trap it was calculated. Whatever that state's energy, the charges +2 and 0 cross 1.24 eV above the valence-band top and 3.89 eV below the conduction-band bottom. The charge of 0 may not be stable at all, since the state at a charge of +1 may lie lower. (0/−2) lies 1.55 eV above the valence-band top and 3.58 eV below the conduction-band bottom. It takes more than one electron at once (negative U), and there the charge −1 lies 0.19 eV higher.", "Counting from the valence-band top, the study from r²SCAN's energies, in HSE06's gap of 3.9 eV, has (+2/0) unsettled at 0.50 eV; (0/−1) at 0.78 eV; (−1/−2) at 0.81 eV. That puts (0/−1) 3.11 eV and (−1/−2) 3.08 eV below HSE06's conduction-band bottom. That study's energy at a charge of −1 isn't plain r²SCAN's, whose self-interaction tends to spread a carrier. The trapped hole's energy is taken from its orbital, as calculated in the same structure without that carrier.", "At a charge of −2, its 4 nearest O (at first 2.00 Å away) move about 0.1 Å outwards. At a charge of 0, its 4 nearest O (at first 2.00 Å away) move by up to 0.1 Å outwards and 0.3 Å inwards, and two O have formed a bond of 1.53 Å. At a charge of +2, its 4 nearest O (at first 2.00 Å away) move about 0.3 Å inwards, and 4 atoms have between them formed 2 O–O bonds of 1.53 Å.", "At a charge of +2, DD-RSH-CAM leaves a force of 1.3 eV/Å, net of any in the perfect cell, on an atom, so that state might gain up to some tenths of an eV by relaxing. With self-interaction taken out, the study in r²SCAN traps a hole 0.81 eV from the valence-band top, at a charge of −1. Methods can differ by half an eV or more on such a carrier, even on one structure."], "on_the_method": {"known_error": "This sort of defect wasn't checked systematically, but donors' levels deeper than 0.1 eV were 0.4 eV from measured ones on average, and anion vacancies' 0.2 eV."}}, "run_times": {"this_property": ["Our DFT code, r²SCAN DFPT permittivity and Born charges with their ground state (18 atoms, 54 k-points, 96-point k-mesh for the field's response in a reduced basis): 2.0 min on 16 vCPUs (AMD EPYC).", "Our DFT code, RPA@r²SCAN dielectric matrix at one q-point with its ground state (18 atoms, 2 k-points, 1,036 empty bands, 150 eV screening cutoff): 24 s on 16 vCPUs (Intel Xeon).", "Our DFT code, DD-RSH-CAM single point (18 atoms, 36 k-points): 74 s on 16 vCPUs (Intel Xeon).", "Our DFT code, DD-RSH-CAM's screened stand-in single point with band energies (18 atoms, 36 k-points, bands at 6 k-points): 4.4 min on 16 vCPUs (Intel Xeon).", "Our DFT code, r²SCAN single point (18 atoms, 36 k-points): 13 s on 4 vCPUs (Intel Xeon).", "Our DFT code, HSE06 single point with band energies (18 atoms, 36 k-points, bands at 6 k-points): 2.6 min on 16 vCPUs (Intel Xeon).", "Our DFT code, r²SCAN single point with band energies (18 atoms, 5×5×5 k-mesh, bands at 4 k-points): 21 s on 4 vCPUs (Intel Xeon).", "Our DFT code, r²SCAN DFPT Γ-point phonons, permittivity and Born charges with their ground state (18 atoms, 54 k-points, 96-point k-mesh for the field's response in a reduced basis): 4.4 min on 16 vCPUs (AMD EPYC).", "pydefect, finite-size charge corrections, 24 runs: 2 to 4 s each on 4 vCPUs, summing to 61 s.", "Its runs, timed or not, include those on the perfect crystal, and the semilocal search for the defect's structures."]}}